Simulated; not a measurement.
{"formula": "CdCN2", "space_group": "R-3m", "property": "band gap under pressure", "method": {"name": "r²SCAN, from cells of slightly less and more volume with the shape and atoms relaxed, at 0 K", "program": "dft", "known_error": "In our tests of r²SCAN on nine mostly stiff crystals without moments, the gap's dE/d ln V was on average 1.0 eV from the measured one and its dE/dP 7 meV per GPa, though a soft crystal's error per GPa can be many times that."}, "notes": ["The remaining notes are on the crystal's structure and ground state.", "The gap in r²SCAN is typically 20 to 30% too narrow, by our tests."], "caution": "Some of these results are doubtful; see the notes after them.", "structure": {"cell": {"a": 3.547, "c": 14.548}, "sites": [["Cd", "3a", 0, 0, 0], ["C", "3b", 0, 0, 0.5], ["N", "6c", 0, 0, 0.4156]], "relaxed_in": "r²SCAN", "starting_structure": "a measured one from the Crystallography Open Database"}, "values": {"gap_slope_with_pressure_meV_per_GPa": null, "gap_slope_with_log_volume_eV": null, "least_direct_gap_slope_with_log_volume_eV": -3.36, "hydrostatic_bulk_modulus_GPa": 91.0}, "ground_state": {"method": "r²SCAN", "program": "dft", "energy_above_hull_meV_per_atom": 0, "band_gap_eV": 2.78, "magnetic_order": "none"}, "notes_on_the_results": {"notes": ["With 2% less and more volume (steps of 0.02 in ln V), and the shape and atoms relaxed, the pressure changes by +1.90 and −1.74 GPa, which is a bulk modulus of 91.0 GPa. Each 1% of volume changes a by 0.47% and c by 0.05%.", "The r²SCAN gap changes by +71 meV when squeezed and by −82 meV when stretched. Those make no single slope, as the top of the valence bands moves to another k-point when squeezed. The squeezed side alone gives a dE/d ln V of −3.53 eV and the stretched side −4.08, and neither counts as a result.", "The least direct gap changes by +66 meV when squeezed and by −68 meV when stretched, so its dE/d ln V is −3.36 eV and its dE/dP is 37.0 meV per GPa."]}, "run_times": {"this_property": ["r²SCAN relaxation in a fixed cell, 5 runs (4 atoms, 864 k-points): from 8 s (2 steps) to 26 s (5 steps) on 4 vCPUs (Intel Xeon), summing to 76 s.", "r²SCAN single point with band energies, 3 runs (4 atoms, 196 k-points, bands at 50 k-points): 3 s each on 4 vCPUs (Intel Xeon), summing to 9 s.", "Together these used 5.7 vCPU-minutes."]}}